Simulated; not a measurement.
{"formula": "Mg4VO5", "space_group": "I4/m", "property": "phonon spectrum", "method": {"name": "harmonic phonons by finite displacements in r²SCAN+U", "program": "The DFT code for the forces and phonopy 4.13 for the interpolation, with our own scripts for the force constants and sums", "known_error": "In our tests of r²SCAN on magnetic insulators, mostly with a U, the highest optical frequency at Γ, without any longitudinal shift, was typically 1% from the measured one and at worst 35% (17 crystals), and the entropy, which lacks the spins' part, up to 22% too low (4)."}, "notes": ["The force constants are from frozen waves at 6 distinct wavevectors, on a superlattice that is at least 8 Å across.", "In its magnetic state the force constants repeat in a cell 2 times the primitive one, in which modes are counted.", "The LO–TO splitting is from Born charges and ε∞ found by perturbation theory with PBEsol+U, on the crystal as relaxed in PBEsol+U, with a U of 2.4 eV on V, so the longitudinal modes and the highest frequency are less sure than the rest.", "The modes are counted in a larger cell than the crystal's primitive one, and each wave holds several of the crystal's own. So Γ, the zone's boundary and a wave that doubles the cell are here the larger cell's, and no frequency counts as the crystal's value at one of those.", "On a superlattice under 10 Å across the displacements may be off by 5% or more, since it has few of the long waves on which they rest.", "The sums over the modes are given whether or not the crystal survives to each temperature, and leave out anharmonicity, thermal expansion and the spins' part.", "An instability between the calculated wavevectors could be missed, as could a weak one to a uniform strain.", "The Debye temperature is that of a Debye spectrum with the same mean frequency, and can lie far from the usual one, which rests on the sound waves.", "Wavevectors q are in the reciprocal axes of the conventional cell.", "The remaining notes are on the crystal's structure and ground state.", "A non-collinear magnetic order, of which none was calculated, may be lower.", "In our tests on oxides, the gap in r²SCAN with a U missed measured ones by 0.5 eV on average, and was about as often too wide as too narrow.", "r²SCAN+U can choose the wrong magnetic order, or give one to a crystal that really has none."], "caution": "The crystal's structure or ground state is in some doubt; see the notes after the results.", "structure": {"cell": {"a": 6.692, "c": 4.237}, "sites": [["Mg", "8h", 0.1995, 0.3988, 0], ["V", "2a", 0, 0, 0], ["O", "2b", 0, 0, 0.5], ["O", "8h", 0.1035, 0.6944, 0]], "relaxed_in": "r²SCAN+U (U = 1 eV on V)", "starting_structure": "a calculated one from the Alexandria database"}, "values": {"has_imaginary_modes": false, "highest_frequency_cm-1": 684, "dispersion_in_the_larger_cell_cm-1": {"(ζ, 0, 0)": {"ζ = 0": [0, 0, 0, 208, 223, 223, 249, 257, 257, 259, 267, 272, 275, 275, 289, 291, 299, 315, 336, 336, 338, 363, 363, 367, 369, 372, 381, 386, 398, 402, 404, 404, 408, 408, 410, 415, 417, 418, 419, 429, 430, 449, 449, 452, 461, 462, 462, 486, 502, 504, 506, 512, 527, 533, 551, 551, 560, 598, 616, 683], "ζ = 1/4*": [70, 71, 113, 190, 191, 227, 234, 255, 260, 266, 270, 271, 278, 284, 293, 294, 305, 312, 313, 314, 331, 357, 362, 371, 377, 381, 387, 387, 392, 394, 396, 399, 400, 408, 409, 412, 417, 426, 429, 429, 438, 444, 447, 451, 464, 470, 474, 482, 499, 500, 502, 523, 528, 532, 532, 546, 570, 600, 638, 680], "ζ = 1/2": [136, 136, 138, 138, 211, 211, 239, 239, 251, 251, 263, 263, 287, 287, 293, 293, 308, 308, 317, 317, 328, 328, 378, 378, 382, 382, 385, 385, 389, 389, 390, 390, 401, 401, 415, 415, 423, 423, 429, 429, 441, 441, 449, 449, 472, 472, 485, 485, 491, 491, 512, 512, 529, 529, 536, 536, 589, 589, 667, 667]}, "(ζ, ζ, 0)": {"ζ = 0": [0, 0, 0, 208, 223, 223, 249, 257, 257, 259, 267, 272, 275, 275, 289, 291, 299, 315, 336, 336, 338, 363, 363, 367, 369, 372, 381, 386, 398, 402, 404, 404, 408, 408, 410, 415, 417, 418, 419, 429, 430, 449, 449, 452, 461, 462, 462, 486, 502, 504, 506, 512, 527, 533, 551, 551, 560, 598, 616, 683], "ζ = 1/4*": [97, 100, 157, 189, 195, 205, 220, 250, 252, 253, 266, 276, 279, 291, 292, 295, 307, 315, 318, 325, 333, 344, 347, 364, 379, 387, 387, 387, 390, 394, 395, 396, 399, 403, 406, 411, 419, 422, 429, 430, 438, 451, 452, 454, 463, 476, 477, 478, 489, 499, 513, 517, 528, 528, 530, 533, 585, 610, 646, 678], "ζ = 1/2": [174, 174, 182, 182, 196, 196, 198, 198, 246, 246, 271, 271, 285, 285, 299, 299, 302, 302, 311, 311, 350, 350, 354, 354, 373, 373, 390, 390, 392, 392, 399, 399, 400, 400, 400, 400, 415, 415, 420, 420, 455, 455, 458, 458, 462, 462, 484, 484, 498, 498, 506, 506, 523, 523, 528, 528, 622, 622, 662, 662]}, "(0, 0, ζ)": {"ζ = 0": [0, 0, 0, 208, 223, 223, 249, 257, 257, 259, 267, 275, 275, 276, 289, 289, 299, 315, 336, 336, 338, 363, 363, 367, 369, 369, 381, 398, 402, 402, 404, 404, 408, 408, 410, 417, 418, 419, 429, 430, 430, 449, 449, 452, 461, 462, 462, 481, 486, 504, 506, 512, 512, 533, 551, 551, 560, 598, 616, 684], "ζ = 1/4*": [110, 110, 174, 228, 228, 243, 250, 254, 254, 274, 274, 276, 277, 280, 280, 280, 287, 315, 315, 332, 335, 375, 375, 376, 384, 384, 390, 391, 391, 401, 404, 404, 407, 407, 408, 408, 408, 424, 424, 426, 436, 445, 445, 459, 459, 459, 460, 482, 488, 493, 522, 522, 523, 544, 555, 555, 562, 595, 619, 668], "ζ = 1/2": [195, 195, 196, 196, 270, 270, 270, 270, 270, 270, 273, 273, 287, 287, 287, 287, 302, 302, 310, 310, 323, 323, 356, 356, 356, 356, 368, 368, 393, 393, 393, 393, 407, 407, 439, 439, 439, 439, 446, 446, 450, 450, 450, 450, 465, 465, 472, 472, 478, 478, 541, 541, 542, 542, 566, 566, 572, 572, 630, 630]}}, "density_of_states": {"bin_width_cm-1": 40, "percent_of_modes": [0, 0, 1, 1, 3, 5, 12, 10, 6, 17, 13, 12, 7, 7, 3, 2, 3, 0]}, "mean_frequency_cm-1": 388, "mean_frequency_by_element_cm-1": {"Mg": 342, "V": 289, "O": 445}, "debye_temperature_of_the_mean_frequency_K": 745, "widest_gap_cm-1": 0, "zero_point_energy_meV_per_atom": 72.2, "vibrational_free_energy_meV_per_atom": {"50 K": 72, "100 K": 72, "200 K": 67, "298 K": 56, "600 K": -13, "1000 K": -161}, "vibrational_entropy_J_per_K_mol_atoms": {"50 K": 0.2, "100 K": 1.5, "200 K": 7.7, "298 K": 14.2, "600 K": 29.0, "1000 K": 41.2}, "isochoric_heat_capacity_J_per_K_mol_atoms": {"50 K": 0.5, "100 K": 4.4, "200 K": 13.7, "298 K": 18.6, "600 K": 23.1, "1000 K": 24.3}, "isochoric_specific_heat_at_298_K_J_per_g_K": 0.815, "mean_on_site_force_constant_N_per_m": {"Mg": 182, "V": 284, "O": 197}, "rms_displacement_along_one_axis_at_298_K_Å": {"Mg": 0.064, "V": 0.053, "O": 0.063}, "rms_displacement_along_one_axis_at_0_K_Å": {"Mg": 0.047, "V": 0.036, "O": 0.051}, "rms_displacement_by_axis_at_298_K_Å": {"Mg": {"c": 0.064, "perpendicular to c": 0.063}, "V": {"c": 0.052, "perpendicular to c": 0.054}, "O": {"c": 0.064, "perpendicular to c": 0.063}}}, "ground_state": {"method": "r²SCAN+U", "program": "dft", "energy_above_hull_meV_per_atom": 12, "magnetic_order": "antiferromagnetic"}, "notes_on_the_results": {"notes": ["At Γ the optical modes are at 208, 223 (×2), 249, 257 (×2), 259, 267, 272, 275 (×2), 289 (×2), 299, 315, 336 (×2), 338, 363 (×2), 367, 369 (×2), 381, 386, 398, 402 (×2), 404 (×2), 408 (×2), 410, 417, 418, 419, 429, 430 (×2), 449 (×2), 452, 461, 462 (×2), 486, 504, 506, 512 (×2), 527, 533, 551 (×2), 560, 598 and 616 cm⁻¹. That is without the field of a longitudinal wave, with which the highest is 684 cm⁻¹.", "On the zone's boundary, where a wave doubles the cell, the lowest mode at each point is 136 cm⁻¹ at q = (1/2, 0, 0), 174 cm⁻¹ at q = (1/2, 1/2, 0), 195 cm⁻¹ at q = (0, 0, 1/2), 219 cm⁻¹ at q = (1/2, 0, 1/2) and 234 cm⁻¹ at q = (1/2, 1/2, 1/2). The softest has 43% of its kinetic energy on Mg, 31% on O and 26% on V, and moves the atoms mostly perpendicular to c.", "The spectrum has no gap wider than 6 cm⁻¹.", "The forces are those of its calculated antiferromagnetic order at 0 K.", "The dispersion's lines are in the reciprocal axes of the conventional cell, and run from Γ up to the wave that doubles the cell in which modes are counted, so each point also has the modes that are folded onto it. A point with * is interpolated, which is least sure for the lowest branches, and can make a real mode imaginary. At ζ = 0 the longitudinal modes have their shift for that direction. On a superlattice under 10 Å across, a low mode with * can be off by half or more, as one was in our test of HfVGe.", "The remaining notes are on the crystal's structure and ground state.", "The lowest calculated mixture of competing phases rests on the fitted energy of V, with which that metal's compounds are usually off by 0.1 eV for each of its atoms, and seldom by over 0.3. Alloys and other metal-rich compounds of V are left out in r²SCAN+U, and one of them might lower the mixture."]}, "run_times": {"this_property": ["r²SCAN+U single point, 72 runs (spin-polarised): from 18 s (40 atoms, 48 k-points) to 65 s (80 atoms, 24 k-points) on 16 vCPUs (AMD EPYC), summing to 54 min.", "PBEsol+U single point (40 atoms, 3×3×3 k-mesh, spin-polarised): 9 s on 4 vCPUs (AMD EPYC).", "PBEsol+U single point (40 atoms, 96 k-points, spin-polarised): 9 s on 16 vCPUs (AMD EPYC).", "PBEsol+U relaxation (40 atoms, 3×3×3 k-mesh, spin-polarised, 5 steps): 7 s on 16 vCPUs (AMD EPYC).", "PBEsol+U single point with band energies, 2 runs (40 atoms, 96 k-points, spin-polarised): 12 s (bands at 3 k-points) and 21 s (bands at 43 k-points) on 16 vCPUs (AMD EPYC).", "PBEsol+U DFPT permittivity and Born charges with their ground state (40 atoms, 45 k-points, 96-point k-mesh for the field's response in a reduced basis, spin-polarised): 5.5 min on 32 vCPUs (AMD EPYC).", "phonopy, phonon spectrum and thermal properties from given force constants (20 atoms): 5 s on 4 vCPUs (AMD EPYC).", "phonopy, phonon density of states from given force constants (20 atoms): 3 s on 4 vCPUs (AMD EPYC).", "phonopy, phonon dispersion from given force constants (20 atoms): 2 s on 4 vCPUs (AMD EPYC).", "Together these used 18 vCPU-hours."]}}